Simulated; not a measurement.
{"formula": "BaZnFeF7", "space_group": "P2_1/c", "property": "Bader charges", "method": {"name": "r²SCAN+U (U = 2.5 eV on Fe), with Bader's analysis of the density", "program": "our DFT code", "known_error": "In our tests on over 100 crystals, our DFT code's and VASP's mean charges of an element differed by 0.01 e in the median, and by about 0.3 e at most, in perchlorates, where our DFT code's match a calculation with all the electrons."}, "notes": ["A Bader charge is not an oxidation state: in a salt it's usually smaller, and in an alloy it also counts how the atoms share the space.", "Our own script averages the atoms' charges, and gives any maximum of the density on a bond between two like atoms of a non-metal or metalloid to those atoms.", "The remaining notes are on the crystal's structure and ground state.", "In our tests on five chlorides and bromides, the gap in r²SCAN with a U was up to 1.5 eV too narrow. We have tested no fluoride, whose gap may be several eV too narrow.", "r²SCAN+U can choose the wrong magnetic order, or give one to a crystal that really has none."], "caution": "The crystal's structure or ground state is in some doubt; see the notes after the results.", "values": {"mean_charges_e": {"Ba": 1.77, "Zn": 1.52, "Fe": 2.13, "F": -0.77}, "mean_basin_volumes_Å3": {"Ba": 23.4, "Zn": 8.5, "Fe": 7.2, "F": 13.3}}, "structure": {"cell": {"a": 5.573, "b": 9.926, "c": 9.554, "beta": 92.85}, "sites": [["Ba", "4e", 0.2394, 0.1813, 0.0015], ["Zn", "4e", 0.2006, 0.6027, 0.8102], ["Fe", "4e", 0.3028, 0.609, 0.1877], ["F", "4e", 0.0239, 0.7095, 0.247], ["F", "4e", 0.1104, 0.5412, 0.6255], ["F", "4e", 0.1338, 0.0509, 0.6278], ["F", "4e", 0.2433, 0.6917, 0.001], ["F", "4e", 0.3864, 0.0572, 0.3783], ["F", "4e", 0.3904, 0.5404, 0.367], ["F", "4e", 0.4779, 0.7222, 0.7474]], "relaxed_in": "r²SCAN+U (U = 2.5 eV on Fe)", "starting_structure": "a measured one from the Crystallography Open Database"}, "ground_state": {"method": "r²SCAN+U", "program": "our DFT code", "energy_above_hull_meV_per_atom": 0, "magnetic_order": "antiferromagnetic", "kind_of_order_is_decided_in_this_method": false}, "notes_on_the_results": {"notes": ["The remaining notes are on the crystal's structure and ground state.", "The magnetic order is undecided, since the lowest states are too close to rank with confidence."]}, "run_times": {"this_property": ["Our DFT code, r²SCAN+U single point with Bader charges (40 atoms, 84 k-points, spin-polarised): 2.3 min on 16 vCPUs (AMD EPYC)."]}}